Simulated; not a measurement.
{"formula": "Ca4Ag3Al", "space_group": "Pmm2", "property": "electric field gradients and quadrupole couplings", "method": {"name": "r²SCAN", "program": "dft", "known_error": "In our tests on 74 crystals, 83 quadrupole couplings of various elements lay typically 10% from the measured ones, and within 25% four times in five, though small ones can be far off."}, "notes": ["The gradients are for atoms at rest. Vzz is the tensor's principal value of largest size. A coupling is the size of eQVzz/h, for the isotope's tabulated quadrupole moment Q (Stone, IAEA, INDC(NDS)-0833, 2021). A site's number counts its element's sites in the structure's order."], "caution": "Some of these results are doubtful; see the notes after them.", "values": {"sites": {"Ca1": {"Vzz_1e21_V_per_m2": 0.59, "asymmetry": 0.74, "isotope": "43Ca", "quadrupole_coupling_size_MHz": 0.578, "highest_NQR_line_MHz": 0.117}, "Ca2": {"Vzz_1e21_V_per_m2": 0.23, "asymmetry": 0.35, "isotope": "43Ca", "quadrupole_coupling_size_MHz": 0.227, "highest_NQR_line_MHz": 0.048}, "Ca3": {"Vzz_1e21_V_per_m2": -0.56, "asymmetry": 0.82, "isotope": "43Ca", "quadrupole_coupling_size_MHz": 0.554, "highest_NQR_line_MHz": 0.11}, "Ca4": {"Vzz_1e21_V_per_m2": -0.32, "asymmetry": 0.03, "isotope": "43Ca", "quadrupole_coupling_size_MHz": 0.32, "highest_NQR_line_MHz": 0.069}, "Ag1": {"Vzz_1e21_V_per_m2": 4.96, "asymmetry": 0.94}, "Ag2": {"Vzz_1e21_V_per_m2": 4.64, "asymmetry": 0.67}, "Ag3": {"Vzz_1e21_V_per_m2": -9.59, "asymmetry": 0.95}, "Al": {"Vzz_1e21_V_per_m2": 2.08, "asymmetry": 0.14, "Vzz_axis": "along a", "isotope": "27Al", "quadrupole_coupling_size_MHz": 7.36, "highest_NQR_line_MHz": 2.2}}}, "structure": {"cell": {"a": 4.081, "b": 4.641, "c": 11.438}, "sites": [["Ca", "1a", 0, 0, 0], ["Ca", "1b", 0, 0.5, 0.2947], ["Ca", "1c", 0.5, 0, 0.5046], ["Ca", "1d", 0.5, 0.5, 0.7883], ["Ag", "1a", 0, 0, 0.7176], ["Ag", "1b", 0, 0.5, 0.5742], ["Ag", "1c", 0.5, 0, 0.2077], ["Al", "1d", 0.5, 0.5, 0.0815]], "relaxed_in": "r²SCAN", "starting_structure": "a calculated one from the Alexandria database"}, "ground_state": {"method": "r²SCAN", "program": "dft", "energy_above_hull_meV_per_atom": 32, "magnetic_order": "none"}, "notes_on_the_results": {"notes": ["By Löwdin's projections, Al's p orbital along the axis of Vzz holds 0.80 electrons, and the two across it 0.99 each on average. These counts move charge from anions to cations, so they compare only between sites with like neighbours, and to about 0.03 electron. In our tests an imbalance of under 0.2 electron followed the gradient poorly.", "At Ca1, Ca2, Ca3, Ca4, Ag1, Ag2 and Ag3, a coarser mesh of k-points may change the gradient by up to a quarter, or by 0.04 × 10²¹ V/m² where it is small.", "Where the asymmetry is near 1, Vzz's sign and axis say little."]}, "run_times": {"this_property": ["r²SCAN single point with electric field gradients, 2 runs (8 atoms): 18 s (880 k-points) and 34 s (1,820 k-points) on 16 vCPUs (AMD EPYC).", "r²SCAN single point (8 atoms, 432 k-points): 41 s on 4 vCPUs (AMD EPYC).", "Together these used 17 vCPU-minutes."]}}